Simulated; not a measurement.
{"formula": "RbNpVBr6", "space_group": "P-31c", "property": "relaxed structure and formation energy", "method": {"name": "r²SCAN+U+rVV10 (U = 1 eV on V)", "program": "dft", "known_error": "On oxides and halides with a U in our tests, it missed measured formation enthalpies by 0.03 eV per atom and volumes by 2% on average."}, "notes": ["A learned potential took the relaxation's first steps, and DFT finished it. No distortion of lower symmetry was looked for, except any that an order of spins or orbitals brings, so the crystal may be unstable against one.", "The values with spin–orbit coupling rest on a further run, with no atom moved and the spins started along c. All the others leave it out. With Pa to Cm we haven't tested the coupling's effect on the formation energy against measurement, and it can differ much between functionals and between programs.", "The hull is built from a list of measured and predicted phases of these elements, in the same method. Most of those were relaxed by a learned potential and then loosely by DFT, which in a few left the potential's cell as it was.", "The energies of the metals with a U, and of O₂, F₂ and Cl₂, each have a shift that is fitted to measured formation enthalpies.", "Our list of phases has no other structure of this formula, so none was compared.", "A partly filled 5f shell has several states in r²SCAN, and a calculation can end in one that is up to 0.1 eV per atom above the lowest, with another gap and another ranking of the magnetic orders.", "The moments on neptunium are the spins alone, without the orbital moment, which opposes the spin and is usually as large or larger. The real moments on neptunium, and their order, may be quite different, or they may vanish.", "Neptunium has no stable isotope, so this crystal is radioactive.", "Its gap is called direct or indirect in the zone of the magnetic cell, which is twice as large as the crystal's primitive cell and folds its bands. r²SCAN puts the filled 5f levels of neptunium too high and the empty ones too low, so the real gap may be much wider than r²SCAN's, as it was by 1.5 to 2 eV in our tests of three dioxides.", "With spin–orbit coupling a gap in r²SCAN+U+rVV10 is usually too narrow, so it needn't be nearer the real one than the gap without.", "r²SCAN+U+rVV10 can choose the wrong magnetic order, or give one to a crystal that really has none."], "caution": "Some of these results are doubtful; see the notes after them.", "values": {"formation_energy_eV_per_atom": -1.666, "energy_above_hull_meV_per_atom": 69, "band_gap_eV": 1.91, "gap_is_direct": false, "least_direct_gap_eV": 1.93, "density_g_per_cm3": 4.34, "volume_Å3_per_atom": 36.28, "magnetic_order": "antiferromagnetic", "kind_of_order_is_decided_in_this_method": true, "net_moment_μB_per_formula_unit": 0.0, "formation_energy_with_spin_orbit_eV_per_atom": -1.637, "band_gap_with_spin_orbit_eV": 1.76, "dimensions_of_bonding": 3, "is_polar": false, "nearest_neighbours_Å": {"V–Br": 2.66, "Np–Br": 2.89, "Rb–Br": 3.36}, "neighbours": {"Rb": "6 Br at 3.36 Å [RbBr₆ octahedron, angles 85 to 95°]", "Np": "6 Br at 2.89 Å [NpBr₆ octahedron, angles 80 to 96°]", "V": "6 Br at 2.66 Å [VBr₆ octahedron, angles 88 to 96°]", "Br": "1 V at 2.66 Å, 1 Np at 2.89 Å and 1 Rb at 3.36 Å"}, "lowest_mixture_of_other_formulas": [{"formula": "Rb2NpBr5", "space_group": "Pnma", "share_of_atoms": 0.444, "formation_energy_eV_per_atom": -2.021, "structure_is_by_analogy": true}, {"formula": "VBr2", "space_group": "P-3m1", "share_of_atoms": 0.333, "formation_energy_eV_per_atom": -1.209, "structure_is_from": "the Materials Project"}, {"formula": "NpBr3", "space_group": "P6_3/m", "share_of_atoms": 0.222, "formation_energy_eV_per_atom": -1.952, "structure_is_from": "the Materials Project"}], "energy_above_that_mixture_meV_per_atom": 69}, "structure": {"cell": {"a": 7.16, "c": 14.711}, "sites": [["Rb", "2b", 0, 0, 0], ["Np", "2c", "1/3", "2/3", 0.25], ["V", "2d", "2/3", "1/3", 0.25], ["Br", "12i", 0.0249, 0.3784, 0.6422]], "relaxed_in": "r²SCAN+U+rVV10 (U = 1 eV on V)", "before_relaxation": {"source": "a calculated one from the Alexandria database", "space_group": "P-31c", "cell": {"a": 7.082, "c": 15.843}, "sites": [["Rb", "2b", 0, 0, 0], ["Np", "2c", "1/3", "2/3", 0.25], ["V", "2d", "2/3", "1/3", 0.25], ["Br", "12i", 0.0267, 0.3755, 0.6488]]}}, "notes_on_the_results": {"notes": ["Through its 6 Br, Np shares edges with 3 V. Through its 6 Br, V shares edges with 3 Np. That count leaves out Rb.", "The formation energy is relative to bcc Rb, α-Np, V's fitted energy and solid Br₂.", "In its magnetic order, a distortion strains the crystal by up to 1.2% and shifts atoms by up to 0.06 Å, which is averaged out in the structure that is given.", "Occupations of the d shells' natural orbitals, out of 1 for each spin, with U = 1 eV on V: V, majority 0.99 × 3, 0.16 × 2 and minority 0.13 × 2, 0.03 × 3.", "Its band edges weren't searched for again with spin–orbit coupling, so its gap with that may be too wide."]}, "run_times": {"relaxation_and_ground_state": ["The learned potential PET-OMat, first guess at the structure, which DFT may not use (18 atoms): 11 s on 4 vCPUs (AMD EPYC).", "r²SCAN+U+rVV10 single point, 24 runs (spin-polarised): from 28 s (18 atoms, 48 k-points, light settings) to 7.0 min (36 atoms, 16 k-points, light settings) on 16 vCPUs (Intel Xeon), summing to 43 min.", "r²SCAN+U+rVV10 relaxation, 10 runs (spin-polarised): from 78 s (18 atoms, 75 k-points, 2 steps) to 29 min (36 atoms, 36 k-points, 8 steps) on 16 vCPUs (Intel Xeon), summing to 1.7 h.", "r²SCAN+U+rVV10 single point with band energies, 3 runs (36 atoms, spin-polarised): from 2.1 min (6 k-points, bands at 8 k-points) to 9.4 min (36 k-points, bands at 57 k-points) on 16 vCPUs (Intel Xeon), summing to 15 min.", "r²SCAN+U+rVV10+SOC single point with band energies (36 atoms, 6 k-points, bands at 8 k-points): 24 min on 16 vCPUs (Intel Xeon).", "Together these used 49 vCPU-hours."]}}